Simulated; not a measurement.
{"formula": "SmS", "space_group": "Fm-3m", "property": "a first look at the mean thermal expansion and, from orthorhombic up, each axis's", "method": {"name": "quasi-harmonic phonons in a learned potential, starting from the crystal as relaxed in r²SCAN+rVV10", "program": "the learned potential PET-OMat", "settings": {"potential": "PET-OMat"}, "run_in": "PET-OMat", "by_quantity": ["bulk modulus: PET-OMat, Reuss's bound at 300 K, on a structure that the potential relaxed and DFT didn't", "Grüneisen parameter, linear thermal expansion: PET-OMat, quasi-harmonic to first order, on a structure that the potential relaxed and DFT didn't, at 300 K", "heat capacity: PET-OMat, quasi-harmonic to first order, at constant pressure, on a structure that the potential relaxed and DFT didn't, at 300 K", "mean linear thermal expansion: PET-OMat, quasi-harmonic to first order, on a structure that the potential relaxed and DFT didn't"], "in_general": "The potential, not DFT, relaxes the crystal, whose phonons are calculated with it pulled and pushed. Grüneisen's relation gives the expansion, at the volume of 0 K. A potential's phonons can change erratically with strain. Which axis expands most is often wrong. The potential gives the forces and stresses. Our own scripts relax the crystal and take its compliance and force constants by finite differences, phonopy interpolates those, and the scripts sum over the modes.", "caveats": ["This first-order formula was chosen here over the full quasi-harmonic one because it matched measured expansions better, and this crystal may have been among those compared.", "Our PAW files hold the 4f electrons of Sm in the core, as those of a trivalent ion, so its 4f moments and levels are left out unless a method treats that shell by name. The crystal may really hold Sm²⁺, and values for the trivalent ion would then be far off through no fault of the functionals."]}, "notes": ["Thermal expansion, quasi-harmonic to first order, in the learned potential PET-OMat, which learned PBE. The potential itself relaxed the crystal, to 22.72 Å³ per atom, and every value here is for that structure, which DFT didn't relax. The phonons are on a dense mesh, with the crystal pulled and pushed a little. It leaves out electrons, spins, defects, melting and other changes of phase, and any anharmonicity beyond the modes' shift with strain."], "values": {"mean_linear_thermal_expansion_at_300_K_by_a_learned_potential_in_10⁻⁶/K": 13.2, "mean_linear_thermal_expansion_from_300_to_1000_K_by_a_learned_potential_in_10⁻⁶/K": 13.8, "mean_Grüneisen_parameter_at_300_K_by_a_learned_potential": 2.05, "thermal_pressure_coefficient_at_300_K_by_a_learned_potential_in_MPa/K": 3.48, "Reuss_bulk_modulus_at_300_K_by_a_learned_potential_in_GPa": "84.9 (and 89.2 at 0 K without vibrations)", "heat_capacity_at_constant_pressure_at_300_K_by_a_learned_potential_in_J/(K·mol_of_atoms)": 23.9, "thermal_expansion_along_a_at_300_K_by_a_learned_potential_in_10⁻⁶/K": 13.2, "thermal_expansion_along_b_at_300_K_by_a_learned_potential_in_10⁻⁶/K": 13.2, "thermal_expansion_along_c_at_300_K_by_a_learned_potential_in_10⁻⁶/K": 13.2}, "structure": {"cell": {"a": 5.636}, "sites": [["Sm", "4a", 0, 0, 0], ["S", "4b", 0.5, 0.5, 0.5]], "relaxed_in": "r²SCAN+rVV10", "starting_structure": "a measured one from the Crystallography Open Database"}, "notes_on_the_results": {"notes": ["At 300 K the mean linear coefficient is 13.2 × 10⁻⁶/K. The mean coefficient is 9.1 at 100 K, 12.3 at 200 K, 13.6 at 400 K, 13.8 at 500 K, 13.9 at 700 K, 14.0 at 1000 K and 14.0 at 1300 K, and averages 13.8 from 300 to 1000 K. The modes and the stiffness are kept as at 0 K, so a real crystal's coefficient usually rises further when hot.", "At 300 K the coefficient is the mean Grüneisen parameter, 2.05, times the heat capacity, 1.69 J/(K cm³), over three times the bulk modulus, 87.6 GPa by Reuss's bound, all at the volume that zero-point motion gives at 0 K. The first two multiply to the thermal pressure coefficient, by which the pressure rises at fixed volume: 3.48 MPa/K.", "The lower half of the modes, at 77 cm⁻¹ on average and with 94% of their kinetic energy on Sm, have a Grüneisen parameter of 2.20, and add 7.5 × 10⁻⁶/K to the mean coefficient. For the upper half (260 cm⁻¹, 94% on S) those are 1.88 and 5.7.", "Zero-point motion changes the static crystal's volume by +0.49%, and warming to 300 K by a further +0.86%. That takes the bulk modulus from the static crystal's 89.2 GPa to 84.9. The heat capacity at 300 K is 23.3 J/(K·mol of atoms) at constant volume, and 23.9 at constant pressure."]}, "run_times": {"this_calculation": ["The learned potential PET-OMat, relaxation (2 atoms): 14 s on 4 vCPUs (AMD EPYC).", "The learned potential PET-OMat, relaxation, and quasi-harmonic phonons in supercells (2-atom unit cell): 24 s on 4 vCPUs (AMD EPYC).", "Together these used 2.5 vCPU-minutes."]}}